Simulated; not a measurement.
{"formula": "Ni4AmO8", "space_group": "C2/m", "property": "band gap", "method": {"name": "HSE06, without phonons or spin–orbit coupling", "program": "our DFT code", "known_error": "We have no test on such magnets, and in our tests on four magnetic dioxides of actinides HSE06 missed the measured gap by 0.3 eV on average."}, "notes": ["The least direct gap is taken within one spin.", "With americium this gap may depend on the code: in our one test, of its diiodide, VASP's was 0.4 eV narrower than our DFT code's.", "HSE06 can hold up moments and open a false gap in a compound that is really a metal, as many with one d electron or a mixed valence are.", "Spin–orbit coupling, which is left out, splits a partly filled f shell, and may change this gap markedly.", "Coordinates of k are in the reciprocal axes of the conventional cell.", "The remaining notes are on the crystal's structure and ground state.", "Nearly all the compounds of Am from which the hull is built are copies of like elements' compounds, so a missing competing phase is likelier than usual.", "A partly filled 5f shell has several states in r²SCAN, and a calculation can end in one that is up to 0.1 eV per atom above the lowest, with another gap and another ranking of the magnetic orders. In our tests against measurement, r²SCAN bound trivalent americium too weakly, by about 0.8 eV for each Am atom, and tetravalent by 0.4. So it can make americium divalent where it really isn't.", "The ground state's moments on americium are the spins alone, without the orbital moments that spin–orbit coupling brings. In trivalent americium, the usual kind, the orbital moment cancels the spin, so americium may really have no moment.", "r²SCAN puts the filled 5f levels of americium too high and the empty ones too low, so the real gap may be much wider than r²SCAN's, as it was by 1.5 to 2 eV in our tests of three dioxides.", "r²SCAN+U can choose the wrong magnetic order, or give one to a crystal that really has none.", "With a U, an order of the d orbitals can distort a crystal far more than it really does."], "caution": "The crystal's structure or ground state is in some doubt; see the notes after the results.", "values": {"band_gap_eV": 1.57, "gap_type": "indirect", "valence_top_at": "Γ", "conduction_bottom_at": "zone-boundary point k = (1, 0, −0.5)", "least_direct_gap_eV": 1.65, "least_direct_gap_at": "zone-boundary point k = (1, 0, −0.5)", "band_gap_with_spin_orbit_eV": null, "sizes_of_the_largest_moments_within_atomic_spheres_μB": {"Am": 4.8, "Ni": 1.65}}, "structure": {"cell": {"a": 10.042, "b": 5.683, "c": 6.255, "beta": 120.72}, "sites": [["Ni", "2a", 0, 0, 0], ["Ni", "2b", 0, 0.5, 0], ["Ni", "4e", 0.25, 0.25, 0], ["Am", "2c", 0, 0, 0.5], ["O", "4i", 0.2173, 0, 0.1696], ["O", "4i", 0.2608, 0, 0.8089], ["O", "8j", 0.0083, 0.2322, 0.7949]], "relaxed_in": "r²SCAN+U (U = 2.4 eV on Ni)", "starting_structure": "a guess, made by putting other elements into another crystal's structure, with its cell estimated from like compounds, by learned potentials and a fit to DFT's volumes"}, "ground_state": {"method": "r²SCAN+U", "program": "our DFT code", "energy_above_hull_meV_per_atom": 122, "band_gap_eV": 0.31, "band_gap_with_spin_orbit_eV": 0.39, "magnetic_order": "ferromagnetic", "kind_of_order_is_decided_in_this_method": false}, "notes_on_the_results": {"notes": ["Both edges belong to the majority spin.", "HSE06 with spin–orbit coupling isn't set up here for magnets. The change that the coupling makes in r²SCAN+U would leave a gap of 1.64 eV, but what it does to this partly filled shell there needn't hold in HSE06.", "The remaining notes are on the crystal's structure and ground state.", "The crystal's relaxation began in space group R-3m with 13 atoms in the primitive cell, and didn't keep that symmetry.", "The magnetic order is undecided, since the lowest states are too close to rank with confidence.", "The gap depends on the order: in r²SCAN+U and on the same k-points, another state, with a net moment of 5.0 μB per formula unit, has a gap that is 0.11 eV wider."]}, "run_times": {"this_property": ["Our DFT code, HSE06 single point with band energies, 2 runs (13 atoms, 48 k-points, bands at 8 k-points, spin-polarised): 3.4 to 4.7 min each on 16 vCPUs (Intel Xeon).", "Our DFT code, PBEsol+U single point, 2 runs (13 atoms, 16 k-points, spin-polarised): 15 to 21 s each on 4 vCPUs (Intel Xeon).", "Our DFT code, PBEsol+U search for the lowest filling of the orbitals (13 atoms, 16 k-points, spin-polarised, light settings): 2.0 min on 4 vCPUs (Intel Xeon).", "Together these used 2.3 vCPU-hours."]}}